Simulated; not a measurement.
{"formula": "Eu2ZnO2BrCl", "space_group": "I4mm", "property": "magnetic ordering temperature, exchange couplings and magnons", "method": {"name": "r²SCAN+U (U = 5.4 eV on Eu) linear response, with a classical Monte Carlo", "program": "The DFT code and UppASD 6.0.2", "known_error": "It gave 0.5 to 2.9 times the measured one, and came within a quarter for none."}, "notes": ["These values belong to the calculated collinear order, which may well not be the real one, and another order would have others.", "The spins are turned slightly, with all the electrons free to relax, and the energy is mapped on E = −Σ J e·e over pairs of unit vectors, so a positive J favours parallel spins.", "The model leaves out anisotropy, which can hold a collinear order against a small gain.", "The Curie–Weiss temperature is much rougher than an ordering temperature, and can have the wrong sign where couplings compete.", "A coupling's neighbours are the number of such pairs that an atom of its first site has, on average.", "With the same couplings, quantum spins S would have mean-field and Curie–Weiss temperatures (S + 1)/S times as large as these classical ones.", "The model leaves out the spins' dipolar energy, which matters where they order at a few kelvin.", "With a U the couplings and magnons may still be too strong. Classical spins order too low, which can hide that in the temperature.", "An element's sites are numbered as they come in the structure.", "The remaining notes are on the crystal's structure and ground state.", "r²SCAN can make the volume of a compound of divalent Eu 5% too small.", "Going by its formulas, the lowest mixture of competing phases holds more trivalent Eu than the crystal does. r²SCAN binds that ion too weakly, and so puts the crystal too low against that mixture, by up to about 60 meV per atom.", "r²SCAN puts europium's filled 4f states too high, so the real gap may be much wider than r²SCAN's.", "r²SCAN can choose the wrong magnetic order, or give one to a crystal that really has none."], "caution": "Some of these results are doubtful; see the notes after them.", "structure": {"cell": {"a": 4.05, "c": 15.947}, "sites": [["Eu", "2a", 0, 0, 0], ["Eu", "2a", 0, 0, 0.204], ["Zn", "2a", 0, 0, 0.6016], ["O", "4b", 0, 0.5, 0.1037], ["Br", "2a", 0, 0, 0.7894], ["Cl", "2a", 0, 0, 0.4331]], "relaxed_in": "r²SCAN", "starting_structure": "a calculated one from the Open Quantum Materials Database"}, "values": {"curie_temperature_K": null, "mean_field_temperature_K": null, "curie_weiss_temperature_K": 16, "model_keeps_the_order": false, "magnon_bandwidth_meV": null, "mean_spins_with_what_they_induce_μB": {"Eu1": 7.0, "Eu2": 7.0}, "chief_couplings": [{"pair": "Eu1–Eu2", "distance_Å": 3.25, "neighbours": 1, "J_meV": 3.76}, {"pair": "Eu1–Eu2", "distance_Å": 5.19, "neighbours": 4, "J_meV": -0.2}, {"pair": "Eu1–Eu2", "distance_Å": 5.52, "neighbours": 4, "J_meV": 0.1}, {"pair": "Eu1–Eu1", "distance_Å": 4.05, "neighbours": 4, "J_meV": 0.13}, {"pair": "Eu2–Eu2", "distance_Å": 4.05, "neighbours": 4, "J_meV": 0.11}]}, "ground_state": {"method": "r²SCAN", "program": "dft", "energy_above_hull_meV_per_atom": 104, "magnetic_order": "ferromagnetic"}, "notes_on_the_results": {"notes": ["Europium's couplings are weak, so they can be sensitive to the PAW data, to the U, and to the orbitals on which that acts, which here are orthogonalised pseudo-atomic ones.", "In this calculation it is an insulator.", "All of one atom's couplings add up to: Eu1 +4.10, Eu2 +4.03 meV. The model fades them out between 7 and 14 Å, and each sum is of the faded ones, though the chief couplings are given whole.", "Cooled in UppASD, the model ends in a spiral or canted state, 0.09 meV per spin below this order. That gain is 4.1% of the cooled state's energy. In that state the Eu1–Eu1 pairs at 4.05 Å that are parallel in this order have a mean cosine of −1.00, and the Eu1–Eu2 pairs at 5.19 Å that are parallel in this order have a mean cosine of −1.00.", "In a classical Monte Carlo (UppASD) the cooled state orders at 1.8 K, against 16 K in mean field. Since that state isn't the collinear order that was calculated, neither of its temperatures is given as a value. Couplings from small turns may not hold so far from the calculated order, so they suggest only that turning some spins would lower it. In one direction its order has next to no stiffness, since its layers or chains are hardly coupled or since couplings cancel, and a lone layer or chain of such spins never quite orders. So the Monte Carlo's figure is only an estimate: the temperature at which the order spreads across the finite sample that was simulated, or across one of its layers. Whether and where the real crystal orders would depend on its anisotropy and on quantum fluctuations, which are left out.", "The response is on a k-mesh of 147 points, with a smearing of 0.05 eV."]}, "run_times": {"this_property": ["r²SCAN+U single point (7 atoms, 147 k-points, spin-polarised, light settings): 14 s on 4 vCPUs (Intel Xeon).", "r²SCAN+U single point with exchange couplings (7 atoms, 147 k-points, spin-polarised): 3.5 min on 4 vCPUs (Intel Xeon).", "UppASD, classical Heisenberg Monte Carlo temperature scan with the model's ground state (2 spins and 174 couplings per cell, supercells of some thousands of spins): 14 min on 2 vCPUs (AMD EPYC).", "Together these used 43 vCPU-minutes."]}}